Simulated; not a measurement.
{"formula": "Y7ScO12", "space_group": "C2/c", "property": "shifts of the vibrations at Γ with pressure", "method": {"name": "harmonic modes at Γ, from force constants by perturbation theory in r²SCAN, in cells with 2% less and more volume, with the shape and atoms relaxed", "program": "The DFT code, with our own scripts for the modes and their slopes", "known_error": "In our tests on 14 insulators without moments, half of 62 measured slopes, all under 10 cm⁻¹ per GPa, were met within 0.4, and nine in ten within 1.1."}, "notes": ["A Grüneisen parameter is −d ln ν/d ln V, and a slope is that times the frequency over the bulk modulus, both at zero pressure and 0 K.", "In our tests, two codes' Grüneisen parameters differed by up to 0.15 for lines above 170 cm⁻¹, and mostly by up to 0.4 for those from 90 to 150, and none under 90 was compared. For a line near 90 cm⁻¹ that pressure softens fast, they were −5.9 and −4.4.", "Polar modes are taken at their transverse frequencies.", "The cell's angles change too, so the axes' changes needn't add up to the volume's.", "The remaining notes are on the crystal's structure and ground state.", "The gap in r²SCAN is typically 20 to 30% too narrow, by our tests."], "values": {"highest_mode_slope_cm-1_per_GPa": 5.5, "highest_mode_gruneisen_parameter": 1.39, "least_gruneisen_parameter_of_modes_from_50_cm-1": -0.7, "modes": [{"frequency_cm-1": 111, "symmetry": "Au", "allowed_in": "infrared", "gruneisen_parameter": -0.7, "slope_cm-1_per_GPa": -0.5, "kinetic_energy_and_motion": "Y 90%"}, {"frequency_cm-1": 122, "symmetry": "Bu", "allowed_in": "infrared", "gruneisen_parameter": -0.5, "slope_cm-1_per_GPa": -0.4, "kinetic_energy_and_motion": "Y 84%"}, {"frequency_cm-1": 126, "symmetry": "Bg", "allowed_in": "Raman", "gruneisen_parameter": 0.2, "slope_cm-1_per_GPa": 0.1, "kinetic_energy_and_motion": "Y 92%"}, {"frequency_cm-1": 127, "symmetry": "Bg", "allowed_in": "Raman", "gruneisen_parameter": -0.1, "slope_cm-1_per_GPa": -0.1, "kinetic_energy_and_motion": "Y 90%"}, {"frequency_cm-1": 127, "symmetry": "Ag", "allowed_in": "Raman", "gruneisen_parameter": 0.0, "slope_cm-1_per_GPa": 0.0, "kinetic_energy_and_motion": "Y 91%"}, {"frequency_cm-1": 129, "symmetry": "Bu", "allowed_in": "infrared", "gruneisen_parameter": 0.0, "slope_cm-1_per_GPa": 0.0, "kinetic_energy_and_motion": "Y 82%"}, {"frequency_cm-1": 131, "symmetry": "Au", "allowed_in": "infrared", "gruneisen_parameter": 0.3, "slope_cm-1_per_GPa": 0.2, "kinetic_energy_and_motion": "Y 86%"}, {"frequency_cm-1": 135, "symmetry": "Au", "allowed_in": "infrared", "gruneisen_parameter": 0.7, "slope_cm-1_per_GPa": 0.6, "kinetic_energy_and_motion": "Y 85%"}, {"frequency_cm-1": 135, "symmetry": "Bg", "allowed_in": "Raman", "gruneisen_parameter": 0.6, "slope_cm-1_per_GPa": 0.5, "kinetic_energy_and_motion": "Y 92%"}, {"frequency_cm-1": 137, "symmetry": "Ag", "allowed_in": "Raman", "gruneisen_parameter": 0.6, "slope_cm-1_per_GPa": 0.5, "kinetic_energy_and_motion": "Y 92%"}, {"frequency_cm-1": 138, "symmetry": "Bg", "allowed_in": "Raman", "gruneisen_parameter": 0.5, "slope_cm-1_per_GPa": 0.5, "kinetic_energy_and_motion": "Y 92%"}, {"frequency_cm-1": 145, "symmetry": "Au", "allowed_in": "infrared", "gruneisen_parameter": 0.4, "slope_cm-1_per_GPa": 0.4, "kinetic_energy_and_motion": "Y 71%, Sc 19%"}, {"frequency_cm-1": 156, "symmetry": "Bu", "allowed_in": "infrared", "gruneisen_parameter": 0.9, "slope_cm-1_per_GPa": 0.9, "kinetic_energy_and_motion": "Y 90%"}, {"frequency_cm-1": 161, "symmetry": "Ag", "allowed_in": "Raman", "gruneisen_parameter": 1.2, "slope_cm-1_per_GPa": 1.3, "kinetic_energy_and_motion": "Y 91%"}, {"frequency_cm-1": 168, "symmetry": "Bu", "allowed_in": "infrared", "gruneisen_parameter": 1.4, "slope_cm-1_per_GPa": 1.6, "kinetic_energy_and_motion": "Y 84%"}, {"frequency_cm-1": 170, "symmetry": "Au", "allowed_in": "infrared", "gruneisen_parameter": 1.46, "slope_cm-1_per_GPa": 1.6, "kinetic_energy_and_motion": "Y 71%, Sc 22%"}, {"frequency_cm-1": 173, "symmetry": "Bu", "allowed_in": "infrared", "gruneisen_parameter": 1.39, "slope_cm-1_per_GPa": 1.6, "kinetic_energy_and_motion": "Y 90%"}, {"frequency_cm-1": 177, "symmetry": "Ag", "allowed_in": "Raman", "gruneisen_parameter": 1.38, "slope_cm-1_per_GPa": 1.6, "kinetic_energy_and_motion": "Y 91%"}, {"frequency_cm-1": 177, "symmetry": "Bg", "allowed_in": "Raman", "gruneisen_parameter": 1.46, "slope_cm-1_per_GPa": 1.7, "kinetic_energy_and_motion": "Y 92%"}, {"frequency_cm-1": 177, "symmetry": "Au", "allowed_in": "infrared", "gruneisen_parameter": 1.16, "slope_cm-1_per_GPa": 1.4, "kinetic_energy_and_motion": "Y 96%"}, {"frequency_cm-1": 179, "symmetry": "Bu", "allowed_in": "infrared", "gruneisen_parameter": 1.14, "slope_cm-1_per_GPa": 1.4, "kinetic_energy_and_motion": "Y 89%"}, {"frequency_cm-1": 179, "symmetry": "Bg", "allowed_in": "Raman", "gruneisen_parameter": 1.27, "slope_cm-1_per_GPa": 1.5, "kinetic_energy_and_motion": "Y 91%"}, {"frequency_cm-1": 181, "symmetry": "Bu", "allowed_in": "infrared", "gruneisen_parameter": 1.24, "slope_cm-1_per_GPa": 1.5, "kinetic_energy_and_motion": "Y 93%"}, {"frequency_cm-1": 184, "symmetry": "Au", "allowed_in": "infrared", "gruneisen_parameter": 1.5, "slope_cm-1_per_GPa": 1.8, "kinetic_energy_and_motion": "Y 71%, Sc 26%"}, {"frequency_cm-1": 190, "symmetry": "Bu", "allowed_in": "infrared", "gruneisen_parameter": 1.97, "slope_cm-1_per_GPa": 2.5, "kinetic_energy_and_motion": "Y 69%, Sc 29%"}, {"frequency_cm-1": 191, "symmetry": "Ag", "allowed_in": "Raman", "gruneisen_parameter": 1.06, "slope_cm-1_per_GPa": 1.3, "kinetic_energy_and_motion": "Y 88%"}, {"frequency_cm-1": 192, "symmetry": "Ag", "allowed_in": "Raman", "gruneisen_parameter": 1.01, "slope_cm-1_per_GPa": 1.3, "kinetic_energy_and_motion": "Y 89%"}, {"frequency_cm-1": 205, "symmetry": "Bu", "allowed_in": "infrared", "gruneisen_parameter": 1.7, "slope_cm-1_per_GPa": 2.3, "kinetic_energy_and_motion": "Y 75%, Sc 20%"}, {"frequency_cm-1": 207, "symmetry": "Au", "allowed_in": "infrared", "gruneisen_parameter": 1.36, "slope_cm-1_per_GPa": 1.9, "kinetic_energy_and_motion": "Y 78%"}, {"frequency_cm-1": 220, "symmetry": "Bu", "allowed_in": "infrared", "gruneisen_parameter": 1.49, "slope_cm-1_per_GPa": 2.2, "kinetic_energy_and_motion": "Sc 46%, Y 42%"}, {"frequency_cm-1": 231, "symmetry": "Bg", "allowed_in": "Raman", "gruneisen_parameter": 1.57, "slope_cm-1_per_GPa": 2.4, "kinetic_energy_and_motion": "Y 87%"}, {"frequency_cm-1": 234, "symmetry": "Ag", "allowed_in": "Raman", "gruneisen_parameter": 1.49, "slope_cm-1_per_GPa": 2.3, "kinetic_energy_and_motion": "Y 86%"}, {"frequency_cm-1": 235, "symmetry": "Au", "allowed_in": "infrared", "gruneisen_parameter": 1.82, "slope_cm-1_per_GPa": 2.8, "kinetic_energy_and_motion": "Y 73%, O 16%"}, {"frequency_cm-1": 237, "symmetry": "Bg", "allowed_in": "Raman", "gruneisen_parameter": 1.37, "slope_cm-1_per_GPa": 2.1, "kinetic_energy_and_motion": "Y 86%"}, {"frequency_cm-1": 245, "symmetry": "Au", "allowed_in": "infrared", "gruneisen_parameter": 2.08, "slope_cm-1_per_GPa": 3.4, "kinetic_energy_and_motion": "Y 55%, Sc 26%, O 19%"}, {"frequency_cm-1": 247, "symmetry": "Bg", "allowed_in": "Raman", "gruneisen_parameter": 1.43, "slope_cm-1_per_GPa": 2.3, "kinetic_energy_and_motion": "Y 90%"}, {"frequency_cm-1": 247, "symmetry": "Ag", "allowed_in": "Raman", "gruneisen_parameter": 1.39, "slope_cm-1_per_GPa": 2.3, "kinetic_energy_and_motion": "Y 90%"}, {"frequency_cm-1": 247, "symmetry": "Bg", "allowed_in": "Raman", "gruneisen_parameter": 1.37, "slope_cm-1_per_GPa": 2.2, "kinetic_energy_and_motion": "Y 90%"}, {"frequency_cm-1": 252, "symmetry": "Bu", "allowed_in": "infrared", "gruneisen_parameter": 1.81, "slope_cm-1_per_GPa": 3.0, "kinetic_energy_and_motion": "Y 61%, Sc 20%, O 19%"}, {"frequency_cm-1": 254, "symmetry": "Au", "allowed_in": "infrared", "gruneisen_parameter": 1.99, "slope_cm-1_per_GPa": 3.4, "kinetic_energy_and_motion": "Y 53%, Sc 31%, O 16%"}, {"frequency_cm-1": 255, "symmetry": "Bu", "allowed_in": "infrared", "gruneisen_parameter": 2.41, "slope_cm-1_per_GPa": 4.1, "kinetic_energy_and_motion": "Sc 39%, O 37%, Y 25%"}, {"frequency_cm-1": 269, "symmetry": "Bu", "allowed_in": "infrared", "gruneisen_parameter": 2.17, "slope_cm-1_per_GPa": 3.9, "kinetic_energy_and_motion": "O 76%, Y 21%"}, {"frequency_cm-1": 270, "symmetry": "Au", "allowed_in": "infrared", "gruneisen_parameter": 2.13, "slope_cm-1_per_GPa": 3.8, "kinetic_energy_and_motion": "Sc 44%, O 37%, Y 18%"}, {"frequency_cm-1": 278, "symmetry": "Au", "allowed_in": "infrared", "gruneisen_parameter": 2.5, "slope_cm-1_per_GPa": 4.6, "kinetic_energy_and_motion": "O 80%"}, {"frequency_cm-1": 289, "symmetry": "Bu", "allowed_in": "infrared", "gruneisen_parameter": 2.31, "slope_cm-1_per_GPa": 4.4, "kinetic_energy_and_motion": "O 81%, Y 18%; stretches Y–O"}, {"frequency_cm-1": 295, "symmetry": "Au", "allowed_in": "infrared", "gruneisen_parameter": 2.09, "slope_cm-1_per_GPa": 4.1, "kinetic_energy_and_motion": "O 76%, Y 20%"}, {"frequency_cm-1": 311, "symmetry": "Ag", "allowed_in": "Raman", "gruneisen_parameter": 1.96, "slope_cm-1_per_GPa": 4.0, "kinetic_energy_and_motion": "O 95%"}, {"frequency_cm-1": 311, "symmetry": "Bu", "allowed_in": "infrared", "gruneisen_parameter": 1.42, "slope_cm-1_per_GPa": 2.9, "kinetic_energy_and_motion": "Y 63%, O 25%"}, {"frequency_cm-1": 314, "symmetry": "Au", "allowed_in": "infrared", "gruneisen_parameter": 1.76, "slope_cm-1_per_GPa": 3.7, "kinetic_energy_and_motion": "O 66%, Y 30%"}, {"frequency_cm-1": 315, "symmetry": "Bu", "allowed_in": "infrared", "gruneisen_parameter": 1.45, "slope_cm-1_per_GPa": 3.0, "kinetic_energy_and_motion": "Y 47%, O 45%"}, {"frequency_cm-1": 316, "symmetry": "Ag", "allowed_in": "Raman", "gruneisen_parameter": 1.54, "slope_cm-1_per_GPa": 3.2, "kinetic_energy_and_motion": "O 97%"}, {"frequency_cm-1": 316, "symmetry": "Bg", "allowed_in": "Raman", "gruneisen_parameter": 1.52, "slope_cm-1_per_GPa": 3.2, "kinetic_energy_and_motion": "O 93%"}, {"frequency_cm-1": 320, "symmetry": "Bu", "allowed_in": "infrared", "gruneisen_parameter": 1.84, "slope_cm-1_per_GPa": 3.9, "kinetic_energy_and_motion": "O 75%, Y 21%"}, {"frequency_cm-1": 320, "symmetry": "Bg", "allowed_in": "Raman", "gruneisen_parameter": 1.53, "slope_cm-1_per_GPa": 3.2, "kinetic_energy_and_motion": "O 94%"}, {"frequency_cm-1": 321, "symmetry": "Au", "allowed_in": "infrared", "gruneisen_parameter": 1.61, "slope_cm-1_per_GPa": 3.4, "kinetic_energy_and_motion": "Y 47%, O 28%, Sc 25%"}, {"frequency_cm-1": 328, "symmetry": "Bu", "allowed_in": "infrared", "gruneisen_parameter": 1.87, "slope_cm-1_per_GPa": 4.1, "kinetic_energy_and_motion": "O 68%, Y 25%; stretches Y–O"}, {"frequency_cm-1": 329, "symmetry": "Bg", "allowed_in": "Raman", "gruneisen_parameter": 1.28, "slope_cm-1_per_GPa": 2.8, "kinetic_energy_and_motion": "O 96%; stretches Y–O"}, {"frequency_cm-1": 330, "symmetry": "Ag", "allowed_in": "Raman", "gruneisen_parameter": 1.35, "slope_cm-1_per_GPa": 3.0, "kinetic_energy_and_motion": "O 96%; stretches Y–O"}, {"frequency_cm-1": 333, "symmetry": "Bg", "allowed_in": "Raman", "gruneisen_parameter": 1.21, "slope_cm-1_per_GPa": 2.7, "kinetic_energy_and_motion": "O 96%; stretches Y–O"}, {"frequency_cm-1": 335, "symmetry": "Bu", "allowed_in": "infrared", "gruneisen_parameter": 1.59, "slope_cm-1_per_GPa": 3.5, "kinetic_energy_and_motion": "O 77%; stretches Y–O"}, {"frequency_cm-1": 336, "symmetry": "Bu", "allowed_in": "infrared", "gruneisen_parameter": 1.53, "slope_cm-1_per_GPa": 3.4, "kinetic_energy_and_motion": "O 73%; stretches Y–O"}, {"frequency_cm-1": 337, "symmetry": "Ag", "allowed_in": "Raman", "gruneisen_parameter": 1.23, "slope_cm-1_per_GPa": 2.8, "kinetic_energy_and_motion": "O 94%; stretches Y–O"}, {"frequency_cm-1": 337, "symmetry": "Au", "allowed_in": "infrared", "gruneisen_parameter": 1.5, "slope_cm-1_per_GPa": 3.4, "kinetic_energy_and_motion": "O 84%; stretches Y–O"}, {"frequency_cm-1": 341, "symmetry": "Bg", "allowed_in": "Raman", "gruneisen_parameter": 1.99, "slope_cm-1_per_GPa": 4.5, "kinetic_energy_and_motion": "O 92%; stretches Y–O"}, {"frequency_cm-1": 343, "symmetry": "Ag", "allowed_in": "Raman", "gruneisen_parameter": 1.91, "slope_cm-1_per_GPa": 4.3, "kinetic_energy_and_motion": "O 95%; stretches Y–O"}, {"frequency_cm-1": 344, "symmetry": "Au", "allowed_in": "infrared", "gruneisen_parameter": 2.09, "slope_cm-1_per_GPa": 4.8, "kinetic_energy_and_motion": "O 86%; stretches Y–O"}, {"frequency_cm-1": 345, "symmetry": "Bu", "allowed_in": "infrared", "gruneisen_parameter": 2.37, "slope_cm-1_per_GPa": 5.4, "kinetic_energy_and_motion": "O 75%"}, {"frequency_cm-1": 350, "symmetry": "Bg", "allowed_in": "Raman", "gruneisen_parameter": 1.72, "slope_cm-1_per_GPa": 4.0, "kinetic_energy_and_motion": "O 93%; stretches Y–O"}, {"frequency_cm-1": 356, "symmetry": "Bu", "allowed_in": "infrared", "gruneisen_parameter": 1.48, "slope_cm-1_per_GPa": 3.5, "kinetic_energy_and_motion": "O 92%; stretches Y–O"}, {"frequency_cm-1": 358, "symmetry": "Au", "allowed_in": "infrared", "gruneisen_parameter": 1.37, "slope_cm-1_per_GPa": 3.2, "kinetic_energy_and_motion": "O 93%; stretches Y–O"}, {"frequency_cm-1": 360, "symmetry": "Au", "allowed_in": "infrared", "gruneisen_parameter": 1.26, "slope_cm-1_per_GPa": 3.0, "kinetic_energy_and_motion": "O 94%; stretches Y–O"}, {"frequency_cm-1": 361, "symmetry": "Ag", "allowed_in": "Raman", "gruneisen_parameter": 1.46, "slope_cm-1_per_GPa": 3.5, "kinetic_energy_and_motion": "O 94%; stretches Y–O"}, {"frequency_cm-1": 362, "symmetry": "Bu", "allowed_in": "infrared", "gruneisen_parameter": 1.43, "slope_cm-1_per_GPa": 3.4, "kinetic_energy_and_motion": "O 86%; stretches Y–O"}, {"frequency_cm-1": 363, "symmetry": "Bu", "allowed_in": "infrared", "gruneisen_parameter": 1.1, "slope_cm-1_per_GPa": 2.6, "kinetic_energy_and_motion": "O 90%; stretches Y–O"}, {"frequency_cm-1": 364, "symmetry": "Au", "allowed_in": "infrared", "gruneisen_parameter": 1.61, "slope_cm-1_per_GPa": 3.9, "kinetic_energy_and_motion": "O 91%; stretches Y–O"}, {"frequency_cm-1": 371, "symmetry": "Ag", "allowed_in": "Raman", "gruneisen_parameter": 1.79, "slope_cm-1_per_GPa": 4.4, "kinetic_energy_and_motion": "O 90%; stretches Y–O"}, {"frequency_cm-1": 376, "symmetry": "Ag", "allowed_in": "Raman", "gruneisen_parameter": 1.96, "slope_cm-1_per_GPa": 4.9, "kinetic_energy_and_motion": "O 91%; stretches Y–O"}, {"frequency_cm-1": 376, "symmetry": "Bg", "allowed_in": "Raman", "gruneisen_parameter": 1.62, "slope_cm-1_per_GPa": 4.0, "kinetic_energy_and_motion": "O 90%; stretches Y–O"}, {"frequency_cm-1": 378, "symmetry": "Bg", "allowed_in": "Raman", "gruneisen_parameter": 1.74, "slope_cm-1_per_GPa": 4.4, "kinetic_energy_and_motion": "O 91%; stretches Y–O"}, {"frequency_cm-1": 386, "symmetry": "Ag", "allowed_in": "Raman", "gruneisen_parameter": 1.73, "slope_cm-1_per_GPa": 4.4, "kinetic_energy_and_motion": "O 91%; stretches Y–O"}, {"frequency_cm-1": 392, "symmetry": "Bg", "allowed_in": "Raman", "gruneisen_parameter": 1.57, "slope_cm-1_per_GPa": 4.1, "kinetic_energy_and_motion": "O 96%; stretches Y–O"}, {"frequency_cm-1": 395, "symmetry": "Au", "allowed_in": "infrared", "gruneisen_parameter": 1.26, "slope_cm-1_per_GPa": 3.3, "kinetic_energy_and_motion": "O 88%"}, {"frequency_cm-1": 398, "symmetry": "Au", "allowed_in": "infrared", "gruneisen_parameter": 1.25, "slope_cm-1_per_GPa": 3.3, "kinetic_energy_and_motion": "O 86%"}, {"frequency_cm-1": 398, "symmetry": "Ag", "allowed_in": "Raman", "gruneisen_parameter": 1.58, "slope_cm-1_per_GPa": 4.2, "kinetic_energy_and_motion": "O 95%; stretches Y–O"}, {"frequency_cm-1": 402, "symmetry": "Bg", "allowed_in": "Raman", "gruneisen_parameter": 1.64, "slope_cm-1_per_GPa": 4.4, "kinetic_energy_and_motion": "O 94%; stretches Y–O"}, {"frequency_cm-1": 419, "symmetry": "Bu", "allowed_in": "infrared", "gruneisen_parameter": 0.88, "slope_cm-1_per_GPa": 2.5, "kinetic_energy_and_motion": "O 97%; stretches Y–O"}, {"frequency_cm-1": 419, "symmetry": "Au", "allowed_in": "infrared", "gruneisen_parameter": 0.87, "slope_cm-1_per_GPa": 2.4, "kinetic_energy_and_motion": "O 97%; stretches Y–O"}, {"frequency_cm-1": 420, "symmetry": "Bu", "allowed_in": "infrared", "gruneisen_parameter": 0.86, "slope_cm-1_per_GPa": 2.4, "kinetic_energy_and_motion": "O 97%; stretches Y–O"}, {"frequency_cm-1": 431, "symmetry": "Bg", "allowed_in": "Raman", "gruneisen_parameter": 1.57, "slope_cm-1_per_GPa": 4.5, "kinetic_energy_and_motion": "O 96%; stretches Y–O"}, {"frequency_cm-1": 431, "symmetry": "Ag", "allowed_in": "Raman", "gruneisen_parameter": 1.49, "slope_cm-1_per_GPa": 4.2, "kinetic_energy_and_motion": "O 97%; stretches Y–O"}, {"frequency_cm-1": 434, "symmetry": "Ag", "allowed_in": "Raman", "gruneisen_parameter": 1.52, "slope_cm-1_per_GPa": 4.4, "kinetic_energy_and_motion": "O 95%; stretches Y–O"}, {"frequency_cm-1": 439, "symmetry": "Bg", "allowed_in": "Raman", "gruneisen_parameter": 1.39, "slope_cm-1_per_GPa": 4.0, "kinetic_energy_and_motion": "O 95%; stretches Y–O"}, {"frequency_cm-1": 440, "symmetry": "Au", "allowed_in": "infrared", "gruneisen_parameter": 1.63, "slope_cm-1_per_GPa": 4.8, "kinetic_energy_and_motion": "O 95%; stretches Y–O"}, {"frequency_cm-1": 449, "symmetry": "Bu", "allowed_in": "infrared", "gruneisen_parameter": 1.79, "slope_cm-1_per_GPa": 5.3, "kinetic_energy_and_motion": "O 96%; stretches Y–O"}, {"frequency_cm-1": 458, "symmetry": "Au", "allowed_in": "infrared", "gruneisen_parameter": 1.78, "slope_cm-1_per_GPa": 5.4, "kinetic_energy_and_motion": "O 97%; stretches Y–O"}, {"frequency_cm-1": 462, "symmetry": "Bu", "allowed_in": "infrared", "gruneisen_parameter": 1.8, "slope_cm-1_per_GPa": 5.5, "kinetic_energy_and_motion": "O 98%; stretches Y–O"}, {"frequency_cm-1": 466, "symmetry": "Bg", "allowed_in": "Raman", "gruneisen_parameter": 1.5, "slope_cm-1_per_GPa": 4.6, "kinetic_energy_and_motion": "O 99%; stretches Y–O"}, {"frequency_cm-1": 468, "symmetry": "Ag", "allowed_in": "Raman", "gruneisen_parameter": 1.47, "slope_cm-1_per_GPa": 4.5, "kinetic_energy_and_motion": "O 99%; stretches Y–O"}, {"frequency_cm-1": 470, "symmetry": "Bg", "allowed_in": "Raman", "gruneisen_parameter": 1.45, "slope_cm-1_per_GPa": 4.5, "kinetic_energy_and_motion": "O 99%; stretches Y–O"}, {"frequency_cm-1": 487, "symmetry": "Au", "allowed_in": "infrared", "gruneisen_parameter": 1.54, "slope_cm-1_per_GPa": 5.0, "kinetic_energy_and_motion": "O 98%; stretches Y–O"}, {"frequency_cm-1": 488, "symmetry": "Bu", "allowed_in": "infrared", "gruneisen_parameter": 1.55, "slope_cm-1_per_GPa": 5.0, "kinetic_energy_and_motion": "O 98%; stretches Y–O"}, {"frequency_cm-1": 488, "symmetry": "Bu", "allowed_in": "infrared", "gruneisen_parameter": 1.55, "slope_cm-1_per_GPa": 5.0, "kinetic_energy_and_motion": "O 98%; stretches Y–O"}, {"frequency_cm-1": 524, "symmetry": "Bg", "allowed_in": "Raman", "gruneisen_parameter": 1.09, "slope_cm-1_per_GPa": 3.8, "kinetic_energy_and_motion": "O 93%; stretches Y–O"}, {"frequency_cm-1": 526, "symmetry": "Au", "allowed_in": "infrared", "gruneisen_parameter": 0.87, "slope_cm-1_per_GPa": 3.0, "kinetic_energy_and_motion": "O 93%; stretches Y–O"}, {"frequency_cm-1": 528, "symmetry": "Ag", "allowed_in": "Raman", "gruneisen_parameter": 1.15, "slope_cm-1_per_GPa": 4.0, "kinetic_energy_and_motion": "O 94%; stretches Y–O"}, {"frequency_cm-1": 533, "symmetry": "Bg", "allowed_in": "Raman", "gruneisen_parameter": 1.17, "slope_cm-1_per_GPa": 4.1, "kinetic_energy_and_motion": "O 94%"}, {"frequency_cm-1": 563, "symmetry": "Bu", "allowed_in": "infrared", "gruneisen_parameter": 1.27, "slope_cm-1_per_GPa": 4.7, "kinetic_energy_and_motion": "O 92%; stretches Y–O"}, {"frequency_cm-1": 564, "symmetry": "Au", "allowed_in": "infrared", "gruneisen_parameter": 1.25, "slope_cm-1_per_GPa": 4.7, "kinetic_energy_and_motion": "O 91%; stretches Y–O"}, {"frequency_cm-1": 565, "symmetry": "Ag", "allowed_in": "Raman", "gruneisen_parameter": 1.21, "slope_cm-1_per_GPa": 4.5, "kinetic_energy_and_motion": "O 100%; stretches Y–O"}, {"frequency_cm-1": 566, "symmetry": "Bu", "allowed_in": "infrared", "gruneisen_parameter": 1.24, "slope_cm-1_per_GPa": 4.7, "kinetic_energy_and_motion": "O 92%; stretches Y–O"}, {"frequency_cm-1": 573, "symmetry": "Ag", "allowed_in": "Raman", "gruneisen_parameter": 1.18, "slope_cm-1_per_GPa": 4.5, "kinetic_energy_and_motion": "O 100%; stretches Y–O"}, {"frequency_cm-1": 574, "symmetry": "Ag", "allowed_in": "Raman", "gruneisen_parameter": 1.18, "slope_cm-1_per_GPa": 4.5, "kinetic_energy_and_motion": "O 100%; stretches Y–O"}, {"frequency_cm-1": 592, "symmetry": "Au", "allowed_in": "infrared", "gruneisen_parameter": 1.3, "slope_cm-1_per_GPa": 5.1, "kinetic_energy_and_motion": "O 93%; stretches Y–O"}, {"frequency_cm-1": 593, "symmetry": "Au", "allowed_in": "infrared", "gruneisen_parameter": 1.3, "slope_cm-1_per_GPa": 5.1, "kinetic_energy_and_motion": "O 93%; stretches Y–O"}, {"frequency_cm-1": 596, "symmetry": "Bg", "allowed_in": "Raman", "gruneisen_parameter": 1.3, "slope_cm-1_per_GPa": 5.1, "kinetic_energy_and_motion": "O 95%; stretches Y–O"}, {"frequency_cm-1": 601, "symmetry": "Ag", "allowed_in": "Raman", "gruneisen_parameter": 1.36, "slope_cm-1_per_GPa": 5.4, "kinetic_energy_and_motion": "O 96%; stretches Y–O"}, {"frequency_cm-1": 601, "symmetry": "Bg", "allowed_in": "Raman", "gruneisen_parameter": 1.39, "slope_cm-1_per_GPa": 5.5, "kinetic_energy_and_motion": "O 96%; stretches Y–O"}], "bulk_modulus_GPa": 151, "percent_change_of_axes_for_1_percent_of_volume": {"a": 0.33, "b": 0.33, "c": 0.34}}, "structure": {"cell": {"a": 14.833, "b": 10.518, "c": 10.51, "beta": 134.84}, "sites": [["Y", "4a", 0, 0, 0], ["Y", "4e", 0, 0.2203, 0.25], ["Y", "4e", 0, 0.7117, 0.25], ["Y", "8f", 0.216, 0.2514, 0.7176], ["Y", "8f", 0.2461, 0.4981, 0.5302], ["Sc", "4b", 0, 0.5, 0], ["O", "8f", 0.0903, 0.3738, 0.4571], ["O", "8f", 0.1003, 0.1314, 0.7436], ["O", "8f", 0.1262, 0.364, 0.0338], ["O", "8f", 0.1314, 0.1403, 0.2296], ["O", "8f", 0.1356, 0.41, 0.7628], ["O", "8f", 0.1408, 0.1008, 0.5104]], "relaxed_in": "r²SCAN", "starting_structure": "an ordered model of a disordered alloy, made by putting other elements into a structure from the Materials Project or the Crystallography Open Database and relaxing it with the learned potential PET-OMat"}, "ground_state": {"method": "r²SCAN", "program": "dft", "energy_above_hull_meV_per_atom": 14, "magnetic_order": "none"}, "notes_on_the_results": {"notes": ["A separate calculation of its harmonic spectrum, by frozen waves, found no imaginary mode at its own wavevectors."]}, "run_times": {"this_property": ["r²SCAN relaxation in a fixed cell, 7 runs (40 atoms, 4×4×4 k-mesh): from 24 s (2 steps) to 42 s (4 steps) on 16 vCPUs (AMD EPYC), summing to 4.2 min.", "r²SCAN DFPT Γ-point phonons with their ground state, 3 runs (40 atoms, 24 k-points): 2.2 to 2.6 min each on 16 vCPUs (AMD EPYC), summing to 7.0 min.", "Together these used 3.0 vCPU-hours."]}}